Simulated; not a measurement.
{"formula": "NiSO4·H2O", "space_group": "C2/c", "property": "relaxed structure and ground state", "method": {"name": "LAK", "program": "VASP 6.6.1", "in_general": "The crystal is relaxed with density functional theory in VASP, a plane-wave PAW code, using LAK, a meta-GGA functional, with spin. DFT starts from a learned potential's guess (PET-MAD or PET-OMat) where that lies near the starting structure, and from the starting structure too where the guess goes far. A few collinear magnetic orders are tried wherever a moment survives, and the relaxation keeps the starting symmetry unless such an order lowers it. All this is at 0 K, for perfectly ordered crystals, without zero-point energy, spin–orbit coupling, a Hubbard U or long-range dispersion forces. VASP gives the energies, forces and stresses, and our own optimiser moves the atoms and the cell, with the stress corrected for the finite cutoff."}, "structure": {"cell": {"a": 6.87, "b": 7.607, "c": 7.444, "beta": 116.95}, "sites": [["Ni", "4c", 0.25, 0.25, 0], ["H", "8f", 0.0836, 0.0407, 0.7029], ["S", "4e", 0, 0.4057, 0.25], ["O", "4e", 0, 0.8829, 0.25], ["O", "8f", 0.0173, 0.2952, 0.0958], ["O", "8f", 0.1976, 0.4805, 0.8433]], "relaxed_in": "LAK", "starting_structure": "a measured one from the Crystallography Open Database", "before_relaxation": {"space_group": "C2/c", "cell": {"a": 6.804, "b": 7.618, "c": 7.399, "beta": 117.01}, "sites": [["Ni", "4c", 0.25, 0.25, 0], ["H", "8f", 0.065, 0.055, 0.706], ["S", "4e", 0, 0.4076, 0.25], ["O", "4e", 0, 0.8806, 0.25], ["O", "8f", 0.0178, 0.2977, 0.0953], ["O", "8f", 0.1995, 0.4789, 0.8445]]}}, "values": {"volume_Å3_per_atom": 9.63, "density_g_per_cm3": 3.31, "formation_energy_eV_per_atom": -1.425, "band_gap_eV": 3.46, "least_direct_gap_eV": 3.5, "magnetic_order": "antiferromagnetic", "net_spin_moment_μB_per_formula_unit": 0.0, "largest_atomic_spin_moment_μB": 1.73}, "measured": ["Measured at 113 K: a = 6.804 Å, b = 7.618 Å, c = 7.399 Å and β = 117.01° (Talla et al., American Mineralogist 105, 1472, 2020; COD 9017870). The relaxed volume is 1.5% larger. In the measured cell, the relaxed fractional coordinates put every atom but H within 0.02 Å of its measured place, and every H within 0.18 Å. A measured place of H is often rough, above all where it was found with X-rays, which hardly see H and put it too near the atom that it is bonded to."], "notes_on_the_results": {"notes": ["Relaxed NiSO₄·H₂O: space group C2/c, 18 atoms in the primitive cell, 9.63 Å³ per atom, 3.31 g/cm³", "Neighbours: Ni has 6 O (4 at 2.05 and 2 at 2.13 Å) [NiO₆ octahedron, angles 85 to 95°]. H has 1 O at 0.99 Å, and faces 1 O at 1.75 Å (O–H···O 156°). S has 4 O (2 at 1.47 and 2 at 1.49 Å). O1 has 2 H at 0.99 Å (108° apart) and 2 Ni at 2.13 Å (Ni–O–Ni 123°). O2 has 1 S at 1.47 Å and 1 Ni at 2.05 Å (S–O–Ni 136°). O3 has 1 S at 1.49 Å and 1 Ni at 2.05 Å (S–O–Ni 131°). The shortest Ni–Ni distance is 3.75 Å.", "DFT ends in this structure both from the starting structure and from a learned potential's guess.", "Formation energy: −1.425 eV per atom, from ferromagnetic fcc Ni (space group Fm-3m), H₂ molecules, orthorhombic S₈ (space group Fddd) and O₂ molecules.", "Magnetism: antiferromagnetic, with no net moment. Spins are opposed in all of the Ni–Ni pairs at 3.75 Å and in none at 5.13 Å. The spins form alternating (001) layers, 3.3 Å apart. The moments within atomic spheres, whose radii are about 0.4 of each atom's shortest bond and so grow with it, are Ni ±1.73, O3 ±0.03 μB.", "This is the lowest state found from nine collinear starts. On the structure relaxed from parallel spins, rougher runs with fewer k-points give the states these energies in meV per Ni, by the share of Ni–Ni pairs that are opposed: half at 3.75 Å and none at 5.13 Å, −3.3; this order (all at 3.75 Å and none at 5.13 Å), −1.5; all at 3.75 Å and half at 5.13 Å, −1.4; all at 3.75 Å and all at 5.13 Å, −1.3; parallel, 0. With the full k-points, and relaxed only where that promised a gain, this state lies 1.6 meV per Ni below parallel spins. Relaxing this order promised next to no gain, so its structure is the one to which the parallel start relaxed. The order that is lowest in the list ends 0.2 meV per Ni above this one. The list leaves out further states, from +1.2 up.", "Band gap (LAK): 3.46 eV, indirect. The least direct gap is 3.50 eV, at the zone-boundary point k = (0.5, 0.5, −0.5). Here k is in the reciprocal axes of the conventional cell."]}, "run_times": {"this_calculation": ["VASP, LAK single point, 11 runs (light settings): from 2.5 min (18 atoms, 32 k-points) to 18 min (36 atoms, 16 k-points, spin-polarised) on 4 vCPUs (AMD EPYC), summing to 88 min.", "VASP, LAK single point, 7 runs (spin-polarised): from 4.4 min (36 atoms, 21 k-points, light settings) to 80 min (36 atoms, 64 k-points) on 16 vCPUs, summing to 2.3 h.", "The learned potential PET-OMat, finite-difference Hessian to precondition DFT's relaxation, 2 runs (18 atoms): 9 to 10 s each on 4 vCPUs (AMD EPYC).", "VASP, LAK relaxation, 2 runs (18 atoms, spin-polarised): 9.6 min (32 k-points, 5 steps) and 17 min (3×3×3 k-mesh, 7 steps) on 16 vCPUs.", "VASP, LAK single point with band energies (18 atoms, 128 k-points, bands at 224 k-points, spin-polarised): 38 min on 16 vCPUs (Intel Xeon).", "Together these used 60 vCPU-hours."]}}